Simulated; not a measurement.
{"molecule": "IrF2(OH)", "what": "How difluoro(hydroxo)iridium ionises, takes up an electron and breaks into ions, in the gas", "formula": "HF2IrO", "ligands": {"OH": "hydroxo"}, "about": "Each species is calculated as one molecule in vacuum, in its lowest form found. Molecules are chosen to fill series, and some have never been made.", "series": ["The ions of MF2(OH), in the gas", "The ions of IrF2X, in the gas", "The ions of IrFₙ(OH), in the gas", "The ions of IrF₃₋ₙ(OH)ₙ, in the gas", "Ions by the loss of F from MF2(OH), in the gas", "Ions by the loss of F from IrF2X, in the gas", "Ions by the loss of F from IrFₙ(OH), in the gas", "Ions by the loss of OH from MF2(OH), in the gas", "Ions by the loss of X from IrF2X, in the gas", "Ions by the loss of OH from IrFₙ(OH), in the gas"], "method": {"program": "PySCF 2.15.1, with density fitting. Our own code converges most of its orbitals, by direct minimisation, moves the atoms, and does some of its sums in a faster order.", "structures": "Relaxed in ωB97X-D3(BJ) and def2-TZVP (def2-SVP on C and H past 12 atoms), with core potentials beyond Kr, and with diffuse s and p functions for an anion. Differences of its forces gave the harmonic vibrations. Hirshfeld's charges and spins rest on spherical, spin-restricted Hartree–Fock atoms in their ground configurations, with fractional fillings.", "search": "A neutral's shapes, conformers and spins were searched with the learned potential OrbMol-v2, and then with DFT. Each ion was relaxed in its likely spins, first in def2-SVP, from the neutral's structure, from forms that the potential proposed and, with up to 8 atoms, from stretched and bent ones. It's the lowest form that any start reached, even if its bonds changed. Other isomers weren't searched for, and may lie lower.", "energies": "Differences of single points on those structures, with all electrons and scalar relativity (X2C), in x2c-TZVPPall with diffuse s, p and d functions (on H, x2c-TZVPall with a diffuse s). Each electronic state is the lowest found in ωB97X-D3(BJ), and the other methods start from it. Open shells are unrestricted, and so is a singlet where that was found to lower it. The main method is ωB97M-V, whose VV10 term is added after convergence, and B2GP-PLYP is a double hybrid. Each species has the spin that is lowest in ωB97M-V, unless all three other functionals put another lower. PBE0, and r²SCAN more so, tend to spread a hole or an extra electron too widely, which makes such ions too stable. An anion counts only if it holds its electron, in ωB97M-V and at its own structure, since the energy of one that doesn't depends on the basis.", "CCSD(T)": "On BHandHLYP's determinant of the same state, in x2c-QZVPPall with diffuse s to f functions (on H, x2c-TZVPPall with diffuse s and p). The empty orbitals are cut to the natural ones with fillings over about 10⁻⁴, and MP2 adds the rest. The valence is correlated, with the outer core of groups 1 to 12 and the filled d shell of groups 13 and 14. It isn't extrapolated to a complete basis.", "shared_terms": "Every method's value includes the same spin–orbit shift, from two-component X2C with Boettger's screening, in a split-valence basis, with 30% exact and 70% non-collinear Slater exchange, whose spin part is scaled where a transition metal's spin would otherwise change. In tests that scaling itself lowered a state by up to 0.14 eV (2% of an ionisation energy), and which states had it isn't recorded. The shift can also miss much of a degenerate level's lowering, which matters most in small radicals of heavy metals. Adiabatic values and thresholds are for 0 K, with the same unscaled zero-point energies. Vertical ones have none. An affinity is positive where the anion lies below the neutral.", "neutrals_whose_search_was_refined_in_PBE0-D3(BJ)_in_dft": ["IrF2", "OH"]}, "checks_against_measurements": ["On 24 measured vertical ionisation energies of transition metals' compounds (d⁰ and d¹⁰ halides and oxides, metallocenes and two carbonyls), ωB97M-V is off by a mean of 0.22 eV (2.3%), which passes the limit of 5% that was set beforehand, as do its trends. It had no case like this one, so this counts as unchecked.", "On 23 measured adiabatic ionisation energies of transition metals' compounds (small oxides, carbonyls, Cp compounds and three monofluorides), ωB97M-V is off by a mean of 0.22 eV (2.9%), which passes the limit of 5% that was set beforehand, as do its trends. It had no case like this one, so this counts as unchecked.", "On 36 measured adiabatic electron affinities of transition metals' compounds (mostly oxides and carbonyls, with only two halides), ωB97M-V is off by a mean of 0.20 eV (9.8%), which passes the limit of 12% that was set beforehand, as do its trends. It had no case like this one, so this counts as unchecked.", "On 14 measured vertical detachment energies (two thirds of them of metal halides' closed-shell anions), ωB97M-V is off by a mean of 0.13 eV (2.7%), but that is too few to judge. It gave no value for 1 more. Its mean signed error is -2.0%, and its largest is 0.22 eV. Its differences between related molecules are 17% off, and 5 of the 5 that are clearly not zero have the right sign. The other methods' mean errors are PBE0-D3(BJ) 11.1% on 14, r²SCAN-D4 15.0% on 14, B2GP-PLYP-D3(BJ) 5.4% on 14, CCSD(T) 1.2% on 14.", "On 16 measured thresholds of dissociative ionisation (of halomethanes, three hydrides and three carbonyls), ωB97M-V is off by a mean of 0.25 eV (2.1%), which passes the limit of 3% that was set beforehand, as do its trends. It had no case like this one, so this counts as unchecked.", "Vertical affinities and the other thresholds have no check of their own."], "check_of_the_search": "120 of these molecules, of up to 25 atoms, were drawn at random and calculated again from other starts, with twice the search. Of 63 main-group ones, 59 kept their ionisation energies and adiabatic affinity within 0.05 eV (about 0.5% of an ionisation energy), and in 1 a value changed by over 0.2 eV or only one search found the ion. Of 57 with a transition metal, 54 kept their ionisation energies and adiabatic affinity within 0.05 eV (about 0.5% of an ionisation energy), and in none a value changed by over 0.2 eV or only one search found the ion.", "check_in_a_second_code": "Psi4 1.11 repeated ωB97M-V's single points for 56 small molecules drawn at random, from its own first guess and with no search for the electronic state. Of 99 adiabatic ionisation energies and affinities, 88 agree within 0.02 eV (about 0.2% of an ionisation energy, or 1% of an affinity), and 9 differ by over 0.1 eV. In 8 of those Psi4's total energies are the higher, as they would be if it stopped in a higher state. The median difference is 0.3 meV. ", "ionisation": {"vertical_ionisation_energy": {"eV": {"ωB97M-V": 10.53, "PBE0-D3(BJ)": 10.36, "r²SCAN-D4": 10.17, "B2GP-PLYP-D3(BJ)": 10.44, "CCSD(T)": 10.5}, "agreement": "They agree on its sign, and span 0.36 eV (3% of ωB97M-V's).", "of_which_eV": {"spin–orbit": -0.1}}, "adiabatic_ionisation_energy": {"eV": {"ωB97M-V": 9.88, "PBE0-D3(BJ)": 9.76, "r²SCAN-D4": 9.56, "B2GP-PLYP-D3(BJ)": 9.71, "CCSD(T)": 9.82}, "agreement": "They agree on its sign, and span 0.32 eV (3% of ωB97M-V's).", "of_which_eV": {"zero-point": 0.03, "spin–orbit": -0.12}}, "the_ion's_relaxation_from_the_neutral's_structure_in_ωB97M-V_eV": -0.66, "the_orbital_that_is_emptied_in_ωB97M-V": {"percent_on": {"Ir 5d": 73, "Ir 6s": 18, "O 2p": 5}, "rms_radius_Å": 1.2, "without_that_electron_it_is_a": "quartet"}}, "attachment": {"vertical_electron_affinity": {"eV": {"ωB97M-V": 2.14, "PBE0-D3(BJ)": 2.06, "r²SCAN-D4": 1.88, "B2GP-PLYP-D3(BJ)": 2.14, "CCSD(T)": 2.19}, "agreement": "They agree on its sign, and span 0.31 eV (14% of ωB97M-V's).", "of_which_eV": {"spin–orbit": 0.15}}, "adiabatic_electron_affinity": {"eV": {"ωB97M-V": 2.65, "PBE0-D3(BJ)": 2.44, "r²SCAN-D4": 2.32, "B2GP-PLYP-D3(BJ)": 2.58, "CCSD(T)": 2.64}, "agreement": "They agree on its sign, and span 0.33 eV (12% of ωB97M-V's).", "of_which_eV": {"zero-point": 0.02, "spin–orbit": 0.11}}, "anion's_vertical_detachment_energy": {"eV": {"ωB97M-V": 3.04, "PBE0-D3(BJ)": 2.9, "r²SCAN-D4": 2.73, "B2GP-PLYP-D3(BJ)": 3.01, "CCSD(T)": 3.02}, "agreement": "They agree on its sign, and span 0.31 eV (10% of ωB97M-V's).", "of_which_eV": {"spin–orbit": -0.1}}, "the_ion's_relaxation_from_the_neutral's_structure_in_ωB97M-V_eV": -0.54, "the_extra_electron's_orbital_in_the_relaxed_anion_in_ωB97M-V": {"percent_on": {"Ir 5d": 76, "O 2p": 21}, "rms_radius_Å": 1.3, "without_that_electron_it_is_a": "triplet"}}, "breaking": {"a_threshold_is": "The least energy that an electron has to bring, for two parts at rest in their lowest forms. An ion can appear later than that, since no barrier or rate of breaking is calculated, and attachment happens only at the molecule's resonances, which aren't calculated either. A negative threshold means that the step gives out energy. To break a bond into neutrals or an ion pair, an electron usually has to excite the molecule first, which can take several eV more than the energy given. Only the breaks that are listed were calculated, and another, such as one within a ligand or the loss of H2 or HX, may need less.", "breaks": [{"parts": [{"species": "IrF(OH)", "name": "fluoro(hydroxo)iridium", "spins": {"IrF(OH)": "quartet"}, "notes": ["Its ions weren't calculated here."]}, {"species": "F", "name": "fluorine atom", "spins": {"F": "doublet", "F⁺": "triplet", "F⁻": "singlet"}, "in_ωB97M-V_eV": {"adiabatic ionisation energy": 17.43, "adiabatic electron affinity": 3.34}}], "thresholds": [{"bond dissociation energy at 0 K": "IrF2(OH) → IrF(OH) + F", "eV": {"ωB97M-V": 3.37, "PBE0-D3(BJ)": 3.44, "r²SCAN-D4": 3.68, "B2GP-PLYP-D3(BJ)": 3.39, "CCSD(T)": 3.38}, "agreement": "They agree on its sign, and span 0.31 eV (9% of ωB97M-V's).", "of_which_eV": {"zero-point": -0.1, "spin–orbit": -0.14}}, {"dissociative ionisation": "e⁻ + IrF2(OH) → IrF(OH) + F⁺ + 2 e⁻", "eV": {"ωB97M-V": 20.8, "PBE0-D3(BJ)": 20.87, "r²SCAN-D4": 21.21, "B2GP-PLYP-D3(BJ)": 20.76, "CCSD(T)": 20.71}, "agreement": "They agree on its sign, and span 0.50 eV (2% of ωB97M-V's).", "of_which_eV": {"zero-point": -0.1, "spin–orbit": -0.13}, "dissociation_energy_of_IrF2(OH)⁺_into_these_in_ωB97M-V_eV": 10.91}, {"dissociative attachment": "e⁻ + IrF2(OH) → IrF(OH) + F⁻", "eV": {"ωB97M-V": 0.03, "PBE0-D3(BJ)": 0.22, "r²SCAN-D4": 0.4, "B2GP-PLYP-D3(BJ)": 0.03, "CCSD(T)": 0.04}, "agreement": "They leave its sign open, as one is within 0.05 eV of zero, and span 0.37 eV.", "of_which_eV": {"zero-point": -0.1, "spin–orbit": -0.13}, "dissociation_energy_of_IrF2(OH)⁻_into_these_in_ωB97M-V_eV": 2.68}]}, {"parts": [{"species": "IrF2", "name": "iridium difluoride", "spins": {"IrF2": "quartet", "IrF2⁺": "quintet", "IrF2⁻": "triplet"}, "in_ωB97M-V_eV": {"adiabatic ionisation energy": 10.7, "adiabatic electron affinity": 2.5}}, {"species": "OH", "name": "hydroxyl radical", "spins": {"OH": "doublet", "OH⁺": "triplet", "OH⁻": "singlet"}, "in_ωB97M-V_eV": {"adiabatic ionisation energy": 12.98, "adiabatic electron affinity": 1.7}}], "thresholds": [{"bond dissociation energy at 0 K": "IrF2(OH) → IrF2 + OH", "eV": {"ωB97M-V": 2.44, "PBE0-D3(BJ)": 2.59, "r²SCAN-D4": 3.07, "B2GP-PLYP-D3(BJ)": 2.6, "CCSD(T)": 2.61}, "agreement": "They agree on its sign, and span 0.63 eV (26% of ωB97M-V's).", "of_which_eV": {"zero-point": -0.15, "spin–orbit": -0.21}}, {"dissociative ionisation": "e⁻ + IrF2(OH) → IrF2⁺ + OH + 2 e⁻", "eV": {"ωB97M-V": 13.14, "PBE0-D3(BJ)": 13.05, "r²SCAN-D4": 13.18, "B2GP-PLYP-D3(BJ)": 13.16, "CCSD(T)": 13.13}, "agreement": "They agree on its sign, and span 0.13 eV (1% of ωB97M-V's).", "of_which_eV": {"zero-point": -0.14, "spin–orbit": -0.15}, "dissociation_energy_of_IrF2(OH)⁺_into_these_in_ωB97M-V_eV": 3.25}, {"dissociative ionisation": "e⁻ + IrF2(OH) → IrF2 + OH⁺ + 2 e⁻", "eV": {"ωB97M-V": 15.41, "PBE0-D3(BJ)": 15.55, "r²SCAN-D4": 16.07, "B2GP-PLYP-D3(BJ)": 15.53, "CCSD(T)": 15.53}, "agreement": "They agree on its sign, and span 0.66 eV (4% of ωB97M-V's).", "of_which_eV": {"zero-point": -0.19, "spin–orbit": -0.21}, "dissociation_energy_of_IrF2(OH)⁺_into_these_in_ωB97M-V_eV": 5.53}, {"dissociative attachment": "e⁻ + IrF2(OH) → IrF2⁻ + OH", "eV": {"ωB97M-V": -0.06, "PBE0-D3(BJ)": 0.04, "r²SCAN-D4": 0.27, "B2GP-PLYP-D3(BJ)": -0.12, "CCSD(T)": -0.17}, "agreement": "They disagree on its sign, and span 0.44 eV (733% of ωB97M-V's).", "of_which_eV": {"zero-point": -0.16, "spin–orbit": 0.09}, "dissociation_energy_of_IrF2(OH)⁻_into_these_in_ωB97M-V_eV": 2.59}, {"dissociative attachment": "e⁻ + IrF2(OH) → IrF2 + OH⁻", "eV": {"ωB97M-V": 0.73, "PBE0-D3(BJ)": 1.01, "r²SCAN-D4": 1.46, "B2GP-PLYP-D3(BJ)": 0.86, "CCSD(T)": 0.83}, "agreement": "They agree on its sign, and span 0.73 eV (100% of ωB97M-V's).", "of_which_eV": {"zero-point": -0.15, "spin–orbit": -0.21}, "dissociation_energy_of_IrF2(OH)⁻_into_these_in_ωB97M-V_eV": 3.38}, {"ion pair": "e⁻ + IrF2(OH) → IrF2⁺ + OH⁻ + e⁻", "eV": {"ωB97M-V": 11.43, "PBE0-D3(BJ)": 11.47, "r²SCAN-D4": 11.57, "B2GP-PLYP-D3(BJ)": 11.43, "CCSD(T)": 11.36}, "agreement": "They agree on its sign, and span 0.21 eV (2% of ωB97M-V's).", "of_which_eV": {"zero-point": -0.14, "spin–orbit": -0.15}}]}], "notes": ["Some or all of the channels that give an ion of IrF(OH) are missing here, and they may need much less than those given."]}, "structures": [{"species": "IrF2(OH)", "spin": "triplet", "⟨S²⟩_in_ωB97M-V": 2.01, "spins_relaxed": ["singlet", "triplet", "quintet"], "electronic_energies_of_other_low_spins_over_this_one_eV": {"singlet": {"ωB97M-V": 0.15, "PBE0-D3(BJ)": 0.18, "r²SCAN-D4": 0.24, "B2GP-PLYP-D3(BJ)": 0.09}}, "starts_relaxed": {"by the learned potential": 58, "by DFT": 19}, "in_ωB97X-D3(BJ)": {"parts": [{"part": "Ir", "count": 1, "Hirshfeld_charge_e": 0.5, "Hirshfeld_spin": 1.48}, {"part": "F", "count": 2, "distances_Å": {"Ir–F": 1.851}, "Hirshfeld_charge_e": -0.22, "Hirshfeld_spin": 0.18}, {"part": "OH", "count": 1, "distances_Å": {"Ir–O": 1.86}, "Hirshfeld_charge_e": -0.06, "Hirshfeld_spin": 0.15}], "angles_degrees": {"F–Ir–F": [164], "F–Ir–O": [98]}, "zero_point_energy_eV": 0.488, "harmonic_wavenumbers_cm⁻¹": "165 193 205 380 670 687 735 1058 3775", "atoms_Å": "Ir 0.000 0.000 0.000; F 0.235 -0.411 -1.790; F 0.013 0.854 1.643; O -0.862 -1.563 0.524; H -0.190 -2.200 0.809"}}, {"species": "IrF2(OH)⁺", "spin": "doublet", "⟨S²⟩_in_ωB97M-V": 0.76, "spins_relaxed": ["doublet", "quartet", "sextet"], "electronic_energies_of_other_low_spins_over_this_one_eV": {"quartet": {"ωB97M-V": 0.29, "PBE0-D3(BJ)": 0.26, "r²SCAN-D4": 0.27, "B2GP-PLYP-D3(BJ)": 0.37}}, "starts_relaxed": {"by the learned potential": 48, "by DFT": 14}, "in_ωB97X-D3(BJ)": {"parts": [{"part": "Ir", "count": 1, "Hirshfeld_charge_e": 0.87, "Hirshfeld_spin": 0.79}, {"part": "F", "count": 2, "distances_Å": {"Ir–F": 1.768}, "Hirshfeld_charge_e": -0.02, "Hirshfeld_spin": 0.12}, {"part": "OH", "count": 1, "distances_Å": {"Ir–O": 1.78}, "Hirshfeld_charge_e": 0.17, "Hirshfeld_spin": -0.03}], "angles_degrees": {"F–Ir–F": [137], "F–Ir–O": [112]}, "zero_point_energy_eV": 0.518, "harmonic_wavenumbers_cm⁻¹": "172 172 189 715 784 786 852 1079 3602", "atoms_Å": "Ir 0.000 0.000 0.000; F 0.381 -0.029 -1.726; F 0.214 1.126 1.347; O -0.741 -1.527 0.536; H -0.093 -2.206 0.830"}}, {"species": "IrF2(OH)⁻", "spin": "doublet", "⟨S²⟩_in_ωB97M-V": 0.76, "spins_relaxed": ["doublet", "quartet"], "electronic_energies_of_other_low_spins_over_this_one_eV": {"quartet": {"ωB97M-V": 0.17, "PBE0-D3(BJ)": 0.1, "r²SCAN-D4": 0.04, "B2GP-PLYP-D3(BJ)": 0.16}}, "starts_relaxed": {"by the learned potential": 44, "by DFT": 15}, "in_ωB97X-D3(BJ)": {"parts": [{"part": "Ir", "count": 1, "Hirshfeld_charge_e": 0.03, "Hirshfeld_spin": 0.88}, {"part": "F", "count": 1, "distances_Å": {"Ir–F": 1.959}, "Hirshfeld_charge_e": -0.37, "Hirshfeld_spin": 0.06}, {"part": "F", "count": 1, "distances_Å": {"Ir–F": 1.935}, "Hirshfeld_charge_e": -0.36, "Hirshfeld_spin": 0.07}, {"part": "OH", "count": 1, "distances_Å": {"Ir–O": 1.944}, "Hirshfeld_charge_e": -0.3, "Hirshfeld_spin": -0.01}], "angles_degrees": {"F–Ir–F": [173], "F–Ir–O": [82, 105]}, "zero_point_energy_eV": 0.466, "harmonic_wavenumbers_cm⁻¹": "122 145 260 411 535 556 631 1081 3779", "atoms_Å": "Ir 0.000 0.000 0.000; F 0.248 -0.984 -1.676; F -0.129 1.154 1.548; O -0.912 -1.639 0.512; H -0.824 -2.181 -0.284"}}], "run_times": ["search over shapes, conformers and spins, with the learned potential OrbMol-v2, 2 runs (4 to 5 atoms): 26 to 33 s each on 4 vCPUs (AMD EPYC).", "ωB97X-D3(BJ) relaxations of a neutral species, with its vibrations, and its single points in four functionals and with spin–orbit coupling, and its ions at that structure, its Hartree–Fock orbitals and its dipole in small fields, in PySCF, 4 runs (1 to 5 atoms): 14 to 1,769 s each on 4 vCPUs (AMD EPYC).", "CCSD(T) in a quadruple-zeta basis, in PySCF, 6 runs (5 atoms): 355 to 1,064 s each on 16 vCPUs (AMD EPYC, Intel Xeon).", "search over the ions' shapes, conformers and spins, with the learned potential OrbMol-v2, 2 runs (3 to 5 atoms): 19 to 56 s each on 4 vCPUs (AMD EPYC).", "ωB97X-D3(BJ) relaxations of a cation, with its vibrations, and its single points in four functionals and with spin–orbit coupling, in PySCF, 4 runs (1 to 5 atoms): 10 to 1,057 s each on 4 vCPUs (AMD EPYC).", "ωB97X-D3(BJ) relaxations of an anion, with its vibrations, and its single points in four functionals and with spin–orbit coupling, in PySCF, 4 runs (1 to 5 atoms): 13 to 1,492 s each on 4 vCPUs (AMD EPYC).", "ωB97X-D3(BJ) relaxations of a neutral species, with its vibrations, and its single points in four functionals and with spin–orbit coupling, in PySCF (4 atoms): 650 s on 4 vCPUs (AMD EPYC).", "CCSD(T) in a quadruple-zeta basis, in PySCF, 7 runs (3 to 4 atoms): 234 to 462 s each on 8 vCPUs (AMD EPYC).", "CCSD(T) in a quadruple-zeta basis, in PySCF, 6 runs (1 to 2 atoms): 7 to 8 s each on 4 vCPUs (AMD EPYC)."]}